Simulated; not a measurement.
{"formula": "AcB2O4Br", "space_group": "P-1", "property": "spin–orbit splittings at the band edges", "method": {"name": "r²SCAN with spin–orbit coupling", "program": "dft", "known_error": "In our tests on 11 semiconductors with no atom heavier than tellurium, r²SCAN's split-off energies were typically 5% under the measured ones (in Carrier and Wei, arXiv:cond-mat/0403409), while its gaps are usually too narrow, and its spin splittings have had only one test against measurement (Sakano et al., arXiv:1205.3005)."}, "notes": ["The bands, and so the gap, were made self-consistent with spin–orbit coupling, with no atom moved.", "The crystal has an inversion, which with time reversal keeps every level twofold, so no band's spins are split.", "Coordinates of k are in the reciprocal axes of the conventional cell.", "The remaining notes are on the crystal's structure and ground state.", "The gap in r²SCAN is typically 20 to 30% too narrow, by our tests."], "values": {"r²SCAN_gap_without_the_coupling_eV": 5.28, "r²SCAN_gap_with_the_coupling_eV": 5.24, "valence_top_at": "near k = (0.1, 0.05, 0.17)", "conduction_bottom_at": "zone-boundary point k = (0, 0, 0.5)", "valence_spin_splitting_meV": 0, "valence_spin_splitting_coefficient_α_eV_Å": 0, "conduction_spin_splitting_meV": 0, "conduction_spin_splitting_coefficient_α_eV_Å": 0}, "structure": {"cell": {"a": 4.308, "b": 6.789, "c": 8.736, "alpha": 81.81, "beta": 89.7, "gamma": 72.13}, "sites": [["Ac", "2i", 0.2211, 0.0301, 0.2155], ["B", "2i", 0.1603, 0.3524, 0.8606], ["B", "2i", 0.4415, 0.4401, 0.1803], ["O", "2i", 0.1062, 0.469, 0.1671], ["O", "2i", 0.1603, 0.1583, 0.9181], ["O", "2i", 0.3659, 0.7563, 0.8035], ["O", "2i", 0.4669, 0.3793, 0.8329], ["Br", "2i", 0.1447, 0.2176, 0.5416]], "relaxed_in": "r²SCAN", "starting_structure": "a guess, made by putting other elements into another crystal's structure, and relaxing or resizing it with learned potentials"}, "ground_state": {"method": "r²SCAN", "program": "dft", "energy_above_hull_meV_per_atom": 0, "magnetic_order": "none"}, "notes_on_the_results": {"notes": ["Without the coupling, neither edge is a threefold level that lies clear of the other bands, so no split-off energy is given."]}, "run_times": {"this_property": ["r²SCAN+SOC single point with band energies (16 atoms, 48 k-points, with a search for the band edges over many further k-points): 4.8 min on 16 vCPUs (AMD EPYC)."]}}